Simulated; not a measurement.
{"formula": "Sc3MgCu4", "space_group": "R-3m", "property": "relaxed structure and formation energy", "method": {"name": "r²SCAN", "program": "dft", "known_error": "On alloys and other crystals with few anions or none in our tests, it missed measured formation enthalpies by 0.05 eV per atom and volumes by 1.5% on average. Its competing phases and elements may have used any of our builds. Put on one zero, their energies agreed within 0.13 meV per atom in nine of ten, but about one magnetic run in fifty ended in another state."}, "notes": ["A learned potential took the relaxation's first steps, and DFT finished it. No distortion of lower symmetry was looked for, except any that an order of spins or orbitals brings, so the crystal may be unstable against one.", "The hull is built from a list of measured and predicted phases of these elements, in the same method. Most of those were relaxed by a learned potential and then loosely by DFT, which in a few left the potential's cell as it was.", "In our tests the cohesive energies of 22 transition metals missed by 0.4 eV per atom on average, and a compound carries its elements' errors in proportion.", "The states at the Fermi level are averaged over about 0.1 eV.", "A label such as Sc1 counts that element's sites, in the structure's order.", "The formation energy is relative to hcp Sc (ferromagnetic in r²SCAN, unlike the real metal; the moments lower that metal by about 40 meV per Sc atom), hcp Mg and fcc Cu.", "Our list of phases has no other structure of this formula, so none was compared."], "structure": {"cell": {"a": 4.531, "c": 22.306}, "sites": [["Sc", "3a", 0, 0, 0], ["Sc", "6c", 0, 0, 0.2474], ["Mg", "3b", 0, 0, 0.5], ["Cu", "6c", 0, 0, 0.1236], ["Cu", "6c", 0, 0, 0.3739]], "relaxed_in": "r²SCAN", "before_relaxation": {"source": "a calculated one from the Alexandria database", "space_group": "R-3m", "cell": {"a": 4.565, "c": 22.44}, "sites": [["Sc", "3a", 0, 0, 0], ["Sc", "6c", 0, 0, 0.2479], ["Mg", "3b", 0, 0, 0.5], ["Cu", "6c", 0, 0, 0.1239], ["Cu", "6c", 0, 0, 0.3731]]}}, "values": {"formation_energy_eV_per_atom": -0.232, "energy_above_hull_meV_per_atom": 8, "cohesive_energy_eV_per_atom": 3.9, "band_gap_eV": 0.0, "states_at_fermi_level_per_eV_per_atom": 0.53, "unenhanced_sommerfeld_coefficient_mJ_per_K2_per_mol_of_atoms": 1.24, "density_g_per_cm3": 5.19, "volume_Å3_per_atom": 16.52, "magnetic_order": "none", "dimensions_of_bonding": 3, "is_polar": false, "nearest_neighbours_Å": {"Sc–Cu": 2.75, "Mg–Cu": 2.79}, "neighbours": {"Sc1": "8 Cu (2 at 2.76 and 6 at 2.77 Å) and 6 Sc at 3.24 Å", "Sc2": "8 Cu at 2.75 to 2.82 Å, 3 Mg at 3.18 Å and 3 Sc at 3.24 Å", "Mg": "8 Cu (6 at 2.79 and 2 at 2.81 Å) and 6 Sc at 3.18 Å", "Cu1": "5 Sc (3 at 2.75 and 2 at 2.76 Å), 3 Mg at 2.79 Å and 6 Cu (3 at 3.20 and 3 at 3.25 Å)", "Cu2": "7 Sc (3 at 2.77, 3 at 2.80 and 1 at 2.82 Å), 1 Mg at 2.81 Å and 6 Cu (3 at 3.18 and 3 at 3.20 Å)"}, "lowest_mixture_of_other_formulas": [{"formula": "Sc2MgCu2", "space_group": "P4/mbm", "share_of_atoms": 0.417, "formation_energy_eV_per_atom": -0.224, "structure_is_by_analogy": true}, {"formula": "ScCu", "space_group": "Pm-3m", "share_of_atoms": 0.333, "formation_energy_eV_per_atom": -0.27, "structure_is_from": "the Materials Project"}, {"formula": "ScMgCu4", "space_group": "F-43m", "share_of_atoms": 0.25, "formation_energy_eV_per_atom": -0.226, "structure_is_by_analogy": true}], "energy_above_that_mixture_meV_per_atom": 8}, "notes_on_the_results": {"notes": ["The relaxed crystal is itself among the listed phases, one from Alexandria.", "No lower state came from starting with parallel or opposed spins."]}, "run_times": {"relaxation_and_ground_state": ["The learned potential PET-MAD, first guess at the structure, which DFT may not use (8 atoms): 13 s on 4 vCPUs (AMD EPYC).", "r²SCAN single point, 12 runs: from 7 s (8 atoms, 256 k-points, light settings) to 61 s (16 atoms, 128 k-points, spin-polarised, light settings) on 4 vCPUs, summing to 4.0 min.", "r²SCAN relaxation (8 atoms, 256 k-points, 5 steps): 21 s on 4 vCPUs (Intel Xeon Platinum 8259CL).", "r²SCAN single point with band energies (8 atoms, 392 k-points, bands at 180 k-points): 30 s on 4 vCPUs (Intel Xeon Platinum 8259CL).", "Together these used 20 vCPU-minutes."]}}